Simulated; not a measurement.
{"formula": "NaTl3Se2", "space_group": "C2/m", "property": "relaxed structure and formation energy", "method": {"name": "r²SCAN+rVV10", "program": "our DFT code"}, "notes": ["A learned potential took the relaxation's first steps, and DFT finished it. No distortion of lower symmetry was looked for, except any that an order of spins or orbitals brings, so the crystal may be unstable against one.", "The values with spin–orbit coupling rest on a further run, with no atom moved. All the others leave it out. In our tests on six compounds, our DFT code and VASP differed by 0.01 eV per atom on average in the coupling's effect on the formation energy.", "The hull is built from a list of measured and predicted phases of these elements, in the same method. Most of those were relaxed by a learned potential and then loosely by DFT, which in a few left the potential's cell as it was.", "Without spin–orbit coupling, which lowers free atoms of Tl, Pb, Bi and Po, the cohesive energy is too high.", "A label such as Tl1 counts that element's sites, in the structure's order.", "The formation energy is relative to bcc Na, hcp Tl and trigonal Se.", "Our list of phases has no other structure of this formula, so none was compared.", "Without spin–orbit coupling, a narrow gap in r²SCAN+rVV10 of a compound of Sb, Te, Hg or Tl can be too wide as well as too narrow.", "With spin–orbit coupling a gap in r²SCAN+rVV10 is usually too narrow, so it needn't be nearer the real one than the gap without."], "values": {"formation_energy_eV_per_atom": -0.601, "energy_above_hull_meV_per_atom": 30, "cohesive_energy_eV_per_atom": 2.87, "band_gap_eV": 0.98, "gap_is_direct": false, "least_direct_gap_eV": 1.34, "density_g_per_cm3": 7.04, "volume_Å3_per_atom": 31.22, "magnetic_order": "none", "formation_energy_with_spin_orbit_eV_per_atom": -0.551, "band_gap_with_spin_orbit_eV": 0.86, "least_direct_gap_with_spin_orbit_eV": 1.21, "dimensions_of_bonding": 3, "is_polar": false, "nearest_neighbours_Å": {"Na–Se": 2.82, "Tl–Se": 3.0}, "neighbours": {"Na": "4 Se (2 at 2.82, 1 at 2.86 and 1 at 2.92 Å), 1 Na at 3.39 Å and 2 Tl at 3.55 Å [NaSe₄ tetrahedron, angles 101 to 121°]", "Tl1": "3 Se (1 at 3.01 and 2 at 3.04 Å) and 1 Tl at 3.54 Å [TlSe₃, with angles of 89 and 91°]", "Tl2": "4 Se (2 at 3.03, 1 at 3.14 and 1 at 3.57 Å), 3 Tl (1 at 3.54 and 2 at 3.65 Å) and 2 Na at 3.55 Å", "Tl3": "3 Se (1 at 3.00 and 2 at 3.09 Å) and 2 Tl at 3.65 Å [TlSe₃, with angles of 89 and 93°]", "Se1": "2 Na at 2.86 and 2.92 Å and 5 Tl (2 at 3.03, 2 at 3.09 and 1 at 3.14 Å)", "Se2": "2 Na at 2.82 Å and 5 Tl (4 at 3.00 to 3.04 and 1 at 3.57 Å)"}, "lowest_mixture_of_other_formulas": [{"formula": "Tl2Se", "space_group": "P3", "share_of_atoms": 0.75, "formation_energy_eV_per_atom": -0.424, "structure_is_by_analogy": true}, {"formula": "Na2Se", "space_group": "Fm-3m", "share_of_atoms": 0.25, "formation_energy_eV_per_atom": -1.253, "structure_is_from": "the Materials Project"}], "energy_above_that_mixture_meV_per_atom": 30}, "structure": {"cell": {"a": 16.88, "b": 4.349, "c": 12.061, "beta": 122.19}, "sites": [["Na", "4i", 0.0826, 0, 0.1625], ["Tl", "4i", 0.1474, 0, 0.5185], ["Tl", "4i", 0.2622, 0, 0.8637], ["Tl", "4i", 0.4418, 0, 0.264], ["Se", "4i", 0.115, 0, 0.9479], ["Se", "4i", 0.3579, 0, 0.6614]], "relaxed_in": "r²SCAN+rVV10", "before_relaxation": {"source": "a calculated one from the Alexandria database", "space_group": "C2/m", "cell": {"a": 17.296, "b": 4.487, "c": 12.285, "beta": 121.76}, "sites": [["Na", "4i", 0.0806, 0, 0.1631], ["Tl", "4i", 0.1528, 0, 0.5185], ["Tl", "4i", 0.2638, 0, 0.8661], ["Tl", "4i", 0.4402, 0, 0.2538], ["Se", "4i", 0.1162, 0, 0.9522], ["Se", "4i", 0.3605, 0, 0.6644]]}}, "notes_on_the_results": {"notes": ["Through its 4 Se, Na shares edges with 1 Na and 5 Tl, and corners with 2 Na (Na–Se–Na 101°) and 10 Tl. Through its 3 Se, Tl1 shares edges with 1 Na and 2 Tl, and corners with 4 Na and 8 Tl (Tl–Se–Tl 64 to 166°). Through its 4 Se, Tl2 shares edges with 2 Na and 3 Tl, and corners with 4 Na and 10 Tl (Tl–Se–Tl 64 to 156°). Through its 3 Se, Tl3 shares edges with 2 Na and 1 Tl, and corners with 2 Na and 10 Tl (Tl–Se–Tl 72 to 166°).", "No moments survive from a start with parallel spins.", "The band gap is indirect, from the zone-boundary point k = (0, 0, 0.5) to a point near k = (0.67, 0.44, −0.67). The least direct gap lies at a point near k = (0.17, 0, −0.29). Here k is in the reciprocal axes of the conventional cell."], "on_the_method": {"known_error": "On compounds with a large volume per atom in our tests, it missed measured formation enthalpies by 0.06 eV per atom and volumes by 1.7% on average. Its competing phases and elements may have used any of our builds. Put on one zero, their energies agreed within 0.13 meV per atom in nine of ten, but about one magnetic run in fifty ended in another state."}}, "run_times": {"relaxation_and_ground_state": ["The learned potential PET-MAD, first guess at the structure, which DFT may not use (12 atoms): 10 s on 4 vCPUs (AMD EPYC).", "Our DFT code, r²SCAN+rVV10 single point, 2 runs (12 atoms): 14 s (24 k-points) and 28 s (30 k-points, spin-polarised) on 4 vCPUs (Intel Xeon).", "Our DFT code, r²SCAN+rVV10 relaxation, 2 runs (12 atoms): 6 s (108 k-points, 2 steps) and 21 s (30 k-points, 9 steps) on 16 vCPUs.", "Our DFT code, r²SCAN+rVV10 single point with band energies, 3 runs (12 atoms, 36 k-points): from 5 s (bands at 20 k-points) to 26 s (bands at 70 k-points) on 16 vCPUs (Intel Xeon), summing to 43 s.", "Our DFT code, r²SCAN+rVV10+SOC single point with band energies, 2 runs (12 atoms, 24 k-points): 9 s (with a search for the band edges over many further k-points) and 24 s (bands at 13 k-points) on 16 vCPUs.", "Together these used 31 vCPU-minutes."]}}